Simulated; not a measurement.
{"formula": "CoRu", "space_group": "Pmma", "property": "orbital make-up of the electronic states", "method": {"name": "r²SCAN, with Löwdin's projections of the states", "program": "our DFT code", "known_error": "In our tests on 61 crystals, our DFT code and VASP agreed within 0.05 eV on a centre and 1 point on a share nine times in ten, but another choice of orbitals often changes a share by 10 to 60% of itself, and typically moves a centre by 0.1 eV, or by 0.3 for an early metal's d and 0.7 for a metal's p."}, "notes": ["Our DFT code projects the states on free atoms' orbitals, made orthogonal by Löwdin's method, and our own script averages over energy, so counts and shares are approximate.", "A shell's centre is the mean energy of the middle 80% of its filled states, over all its element's atoms, and its marks are the means around their 10% and 90% points. Its count includes its share of the bonds, so a formally empty shell has one too.", "Energies are from the Fermi level, and states are counted down to −12 eV. A shell may have gaps between its marks, so its centre is a mean and needn't be a level. Weight in a distant band can pull a mark far out, and the centre too.", "Densities of states are of both spins, and are converged to about 5%, except beside narrow peaks and in dips. Those at the Fermi level are averaged over about 0.1 eV, so beside a steep edge they take in its tail.", "The rest of the states lies in shells that aren't named, such as most elements' outer s, or in no orbital, as between the atoms. Most metals' empty p shells aren't projected on, so their neighbours' counts and shares take in part of that weight.", "The remaining notes are on the crystal's structure and ground state.", "r²SCAN puts the magnetic metals Cr, Fe and Co too low in energy beside many of their compounds, so one that has been made can seem unstable, most of all where that element is among its competing phases.", "r²SCAN can give a metal moments that are too large, or that the real one lacks, and can choose the wrong order."], "structure": {"cell": {"a": 4.134, "b": 2.654, "c": 4.422}, "sites": [["Co", "2e", 0.25, 0, 0.1644], ["Ru", "2f", 0.25, 0.5, 0.6747]], "relaxed_in": "r²SCAN", "starting_structure": "an ordered model of a disordered alloy, made by putting other elements into a structure from the Materials Project or the Crystallography Open Database and relaxing it with the learned potential PET-OMat"}, "values": {"filled_shells": {"Co 3d": {"electrons_per_atom": 7.7, "centre_eV": -2.63, "lower_mark_eV": -4.9, "upper_mark_eV": -0.7}, "Ru 4d": {"electrons_per_atom": 7.3, "centre_eV": -3.28, "lower_mark_eV": -5.6, "upper_mark_eV": -0.8}}, "states_at_the_fermi_level_per_eV_per_atom": 0.98, "mean_states_per_eV_per_atom_in_ranges_from_the_fermi_level": {"−1.5 to 0 eV": 1.28, "−0.3 to 0 eV": 0.94, "0 to 0.3 eV": 1.14, "0 to 1.5 eV": 1.31}, "shares_at_the_fermi_level_percent": {"Co 3d": 46, "Ru 4d": 46, "the rest": 8}, "states_at_the_fermi_level_per_eV_per_atom_of_its_element": {"Co 3d": 0.91, "Ru 4d": 0.9}}, "ground_state": {"method": "r²SCAN", "program": "our DFT code", "energy_above_hull_meV_per_atom": 183, "magnetic_order": "antiferromagnetic"}, "notes_on_the_results": {"notes": ["Within 1.5 eV of the Fermi level the density of states, per eV and atom and averaged over about 0.1 eV, is highest (1.99) at +1.25 eV. It stays above half of that from +0.58 to +1.43 eV. Within 1.5 eV of the Fermi level it is lowest (0.75) at the upper end of that range."]}, "run_times": {"this_property": ["Our DFT code, r²SCAN single point with density of states (8 atoms, 468 k-points, 3,200-point k-mesh for the density of states, spin-polarised): 32 s on 16 vCPUs (AMD EPYC)."]}}